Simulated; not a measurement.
{"formula": "Gd3NbO7", "space_group": "Pc", "property": "magnetic ground state among collinear orders", "method": {"name": "r²SCAN", "program": "dft", "known_error": "On compounds whose moments are Gd's in our tests, it told rightly whether a magnet has a net moment or is an antiferromagnet in 74 of 88, and gave a net moment to 14 of the 68 antiferromagnets. Its competing phases and elements may have used any of our builds. Put on one zero, their energies agreed within 0.13 meV per atom in nine of ten, but about one magnetic run in fifty ended in another state."}, "notes": ["The moments are spins alone, and a site's is that within a sphere whose radius is about 0.4 of its atom's shortest bond.", "A label such as Gd1 counts that element's sites, in the structure's order.", "In a wide-gap oxide of Ti, V, Nb, Ta, Mo or W, the gap in r²SCAN is typically 0 to 15% below the measured edge of absorption, by our tests."], "caution": "Some of these results are doubtful; see the notes after them.", "structure": {"cell": {"a": 8.136, "b": 5.625, "c": 7.661, "beta": 117.95}, "sites": [["Gd", "2a", 0, -0.0044, 0], ["Gd", "2a", 0.216, 0.4768, 0.925], ["Gd", "2a", 0.4596, 0.0336, 0.3705], ["Nb", "2a", 0.6799, 0.4696, 0.7449], ["O", "2a", 0.1255, 0.1167, 0.8066], ["O", "2a", 0.2082, 0.2859, 0.185], ["O", "2a", 0.4048, 0.2482, 0.6321], ["O", "2a", 0.5115, 0.268, 0.1157], ["O", "2a", 0.6728, 0.349, 0.5101], ["O", "2a", 0.7404, 0.185, 0.9055], ["O", "2a", 0.9183, 0.3873, 0.3539]], "relaxed_in": "r²SCAN", "starting_structure": "a calculated one from the Alexandria database"}, "values": {"magnetic_order": "antiferromagnetic", "kind_of_order_is_decided_in_this_method": false, "net_moment_μB_per_formula_unit": 0.0, "site_moments_μB": {"Gd1": [6.8, -6.8], "Gd2": [6.81, -6.81], "Gd3": [6.86, -6.86]}, "list_of_orders": [{"order": "spins opposed in all of the Gd1–Gd2 pairs at 3.42 Å, all of the Gd1–Gd3 pairs at 3.48 Å, all of the Gd1–Gd2 pairs at 3.59 Å, all of the Gd1–Gd3 pairs at 4.03 Å, none of the Gd1–Gd2 pairs at 4.14 Å and none of the Gd2–Gd3 pairs at 4.36 Å", "energy_meV_per_magnetic_atom": -2.2}, {"order": "the ground state's order (spins opposed in all of the Gd1–Gd2 pairs at 3.42 Å, all of the Gd1–Gd3 pairs at 3.48 Å, all of the Gd1–Gd2 pairs at 3.59 Å, none of the Gd1–Gd3 pairs at 4.03 Å, none of the Gd1–Gd2 pairs at 4.14 Å and none of the Gd2–Gd3 pairs at 4.36 Å)", "energy_meV_per_magnetic_atom": -2.2}, {"order": "spins opposed in all of the Gd1–Gd2 pairs at 3.42 Å, none of the Gd1–Gd3 pairs at 3.48 Å, all of the Gd1–Gd2 pairs at 3.59 Å, all of the Gd1–Gd3 pairs at 4.03 Å, all of the Gd1–Gd2 pairs at 4.14 Å and all of the Gd2–Gd3 pairs at 4.36 Å", "energy_meV_per_magnetic_atom": -2.1}, {"order": "parallel spins", "energy_meV_per_magnetic_atom": 0}]}, "ground_state": {"method": "r²SCAN", "program": "dft", "energy_above_hull_meV_per_atom": 116}, "notes_on_the_results": {"notes": ["By their coarse meshes of k-points, the list's energies can be several meV off.", "The crystal's relaxation moved far from the starting structure.", "The crystal lies 116 meV per atom above another structure of this formula, one from the Materials Project in space group C222_1.", "The magnetic order is undecided, since the lowest states are too close to rank with confidence. One of them has a net moment of 7.0 μB per formula unit, and the values are for another. Spins are opposed in all of the Gd1–Gd2 pairs at 3.42 Å and in all of the Gd1–Gd3 pairs at 3.48 Å. The pairs that O bridges at over 140° are Gd–O–Gd at 4.36 Å (149°), all parallel.", "This is the lowest state found from 43 collinear starts. The list's distances and energies, per Gd, are from rougher runs with fewer k-points, on the structure relaxed from parallel spins. With the full k-points, and relaxed only where that promised a gain, this state lies 2.2 meV per Gd below parallel spins. Relaxing this order promised next to no gain, so its structure is the one to which the parallel start relaxed. The gap depends on the order: in r²SCAN and on the same k-points, another state, with a net moment of 7.0 μB per formula unit, has a gap that is 0.12 eV narrower. The list leaves out further states, from −2.0 up."]}}